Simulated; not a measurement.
{"formula": "MgVO3", "space_group": "Cmcm", "property": "electronic permittivity and Born charges", "method": {"name": "HSE06 perturbation theory, with the ions held, on the structure from r²SCAN+U (U = 1 eV on V), in its magnetic order and averaged over that order's domains", "program": "dft", "known_error": "In our tests of HSE06 on 15 magnetic insulators, beside four in which it gave no value or didn't finish, the electronic permittivity was typically 6% from the measured one, and no crystal's mean error was much over 10%, except in two compounds of Eu, whose values were 20 and 51% too high."}, "notes": ["The indices and the reflectance, at normal incidence, hold well below the gap and above the vibrations, and the polarisability is by Clausius and Mossotti's relation. A single permittivity is a mean over directions, and the single index and the reflectance follow from the mean electronic permittivity. The principal indices are listed lowest first, and the birefringence is their spread.", "Tensors have x along a and y in the plane of a and b, and a Born tensor is that of the atom at its site's listed position, with a row for each direction of the field. An element's sites are numbered in the structure's order.", "The structure's stability wasn't tested in HSE06.", "The remaining notes are on the crystal's structure and ground state.", "r²SCAN+U can choose the wrong magnetic order, or give one to a crystal that really has none.", "A U can give moments to a compound with one d electron that really has none, as it does the metal SrVO₃, and VO₂, whose ions really pair."], "caution": "The crystal's structure or ground state is in some doubt; see the notes after the results.", "structure": {"cell": {"a": 5.258, "b": 10.106, "c": 5.228}, "sites": [["Mg", "4c", 0, 0.0744, 0.25], ["V", "4c", 0, 0.4294, 0.25], ["O", "4c", 0, 0.2662, 0.25], ["O", "8e", 0.2623, 0, 0]], "relaxed_in": "r²SCAN+U (U = 1 eV on V)", "starting_structure": "a calculated one from the Materials Project"}, "values": {"electronic_permittivity": 2.99, "refractive_index": 1.73, "principal_refractive_indices": [1.644, 1.749, 1.791], "birefringence": 0.147, "reflectance_below_the_gap": 0.071, "electronic_polarisability_Å3_per_formula_unit": 6.61, "electronic_permittivity_tensor": [[2.7, 0, 0], [0, 3.06, 0], [0, 0, 3.21]], "born_charges_e": [{"site": "Mg", "mean": 2.25, "tensor": [[2.59, 0, 0], [0, 2.23, 0], [0, 0, 1.93]]}, {"site": "V", "mean": 3.2, "tensor": [[2.25, 0, 0], [0, 3.47, 0], [0, 0, 3.87]]}, {"site": "O1", "mean": -1.68, "tensor": [[-0.76, 0, 0], [0, -3.49, 0], [0, 0, -0.79]]}, {"site": "O2", "mean": -1.89, "tensor": [[-2.04, 0, 0], [0, -1.11, 0.42], [0, 0.6, -2.51]]}]}, "ground_state": {"method": "r²SCAN+U", "program": "dft", "energy_above_hull_meV_per_atom": 0, "magnetic_order": "antiferromagnetic", "kind_of_order_is_decided_in_this_method": false}, "notes_on_the_results": {"notes": ["The remaining notes are on the crystal's structure and ground state.", "The magnetic order is undecided, since the lowest states are too close to rank with confidence.", "The gap depends on the order: in r²SCAN+U and on the same k-points, another state, with a net moment of 1.0 μB per formula unit, has a gap that is 0.14 eV narrower."]}, "run_times": {"this_property": ["HSE06 single point (20 atoms, 18 k-points, spin-polarised): 1.7 min on 16 vCPUs (AMD EPYC).", "HSE06 DFPT permittivity and Born charges with their ground state (20 atoms, 18 k-points, spin-polarised): 13 min on 32 vCPUs (AMD EPYC).", "Together these used 7.4 vCPU-hours."]}}